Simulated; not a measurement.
{"formula": "CrAs", "space_group": "P6_3/mmc", "property": "surface energy and work function", "of": {"face": "(1 0 -1 1)", "terminations": ["Cr, with As at 1.17 Å beneath it as cut", "As, with Cr at 0.23 Å beneath it as cut"]}, "method": {"name": "r²SCAN on a slab", "program": "dft", "known_error": "In our r²SCAN tests on four faces of Fe and Ni, work functions were 0.25 to 1.0 eV too low, and Fe's mean surface energy matched measurement; other magnets' are untested."}, "notes": ["The slab was started in the crystal's magnetic order, and no other was tried at the face.", "The surface stress is rough: in our test on one face of a metal, it went from 0.8 to 1.9 N/m with the mesh and the thickness.", "The moments are sizes, for each element's outermost atoms, however deep those lie. Each is within a sphere whose radius is about 0.4 of its atom's shortest bond, so a change in that bond at the face changes the value by that alone.", "The cut breaks 20.9 Cr–As (2.56 Å) and 4.2 Cr–Cr (2.73 Å) bonds per nm², for the two new faces together.", "The slab's two sides differ, so its energy and stress are their means, and any pair of numbers is in the order of the terminations.", "The slab is bare and stoichiometric. A learned potential (PET-OMat) chose its cut and starting positions, from which r²SCAN relaxed it, with its middle held. A reconstruction may have been missed, and no other thickness was tried.", "The remaining notes are on the crystal's structure and ground state.", "r²SCAN can give a metal moments that are too large, or that the real one lacks, and can choose the wrong order.", "r²SCAN's large moments on Cr made several metals' volumes over 5% too large in our tests."], "caution": "The crystal's structure or ground state is in some doubt; see the notes after the results.", "structure": {"cell": {"a": 3.759, "c": 5.46}, "sites": [["Cr", "2a", 0, 0, 0], ["As", "2c", "1/3", "2/3", 0.25]], "relaxed_in": "r²SCAN", "starting_structure": "a measured one from the Crystallography Open Database", "slab": {"atoms": 32, "thickness_A": 11.2, "surface_cell": {"a": 6.63, "b": 7.52, "gamma": 73.5}}}, "values": {"mean_surface_energy_J_per_m2": 1.46, "work_function_eV": [3.81, 5.08], "mean_tensile_surface_stress_averaged_over_directions_N_per_m": 0.4, "outer_atoms_move_out_from_slab_middle_A": [{"Cr": -0.21}, {"As": -0.09}], "moment_within_spheres_of_topmost_atoms_μB": [{"Cr": 3.43}, {"Cr": 2.9}], "their_moment_within_spheres_in_the_crystal_μB": [{"Cr": 2.83}, {"Cr": 2.83}]}, "ground_state": {"method": "r²SCAN", "program": "dft", "energy_above_hull_meV_per_atom": 0, "magnetic_order": "antiferromagnetic"}, "notes_on_the_results": {"notes": ["Another cut of this face gives 1.4 J/m².", "The remaining notes are on the crystal's structure and ground state.", "Its volume ends 7% larger than in the measured structure from which it began, which is beyond the usual error.", "The crystal's relaxation began in space group Pnma with 8 atoms in the primitive cell, and ended within 0.03 Å of the higher symmetry of space group P6_3/mmc."]}, "run_times": {"this_property": ["The learned potential PET-OMat, first guess at the structure, which DFT may not use (8 atoms): 6 s on 4 vCPUs (AMD EPYC).", "The learned potential PET-OMat, screening and relaxations of candidate slabs, 4 runs (at most 96 atoms): from 28 s (1 face) to 2.5 min (13 faces) on 16 vCPUs, summing to 5.0 min.", "r²SCAN relaxation in a fixed cell, 5 runs (spin-polarised, cell with vacuum): from 36 s (16 atoms, 70 k-points, 4 steps) to 2.9 min (32 atoms, 30 k-points, 5 steps) on 16 vCPUs (AMD EPYC), summing to 7.6 min.", "r²SCAN single point, 8 runs (spin-polarised): from 27 s (8 atoms, 1,500 k-points) to 3.6 min (32 atoms, 72 k-points, cell with vacuum) on 16 vCPUs (AMD EPYC), summing to 10 min.", "Together these used 6.2 vCPU-hours.", "These runs were for 5 cuts of its faces together."]}}